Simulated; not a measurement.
{"formula": "Ag3InZrTe4", "space_group": "P-43m", "property": "relaxed structure and formation energy", "method": {"name": "r²SCAN+rVV10", "program": "dft"}, "notes": ["A learned potential took the relaxation's first steps, and DFT finished it. No distortion of lower symmetry was looked for, except any that an order of spins or orbitals brings, so the crystal may be unstable against one.", "The values with spin–orbit coupling rest on a further run, with no atom moved. All the others leave it out.", "The hull is built from a list of measured and predicted phases of these elements, in the same method. Most of those were relaxed by a learned potential and then loosely by DFT, which in a few left the potential's cell as it was.", "In our tests the cohesive energies of 22 transition metals missed by 0.4 eV per atom on average, and a compound carries its elements' errors in proportion.", "Our list of phases has no other structure of this formula, so none was compared.", "r²SCAN+rVV10 puts Cu's and Ag's filled d levels too high, so such a compound's gap is typically 0.6 to 1.1 eV too narrow, and can close."], "caution": "Some of these results are doubtful; see the notes after them.", "structure": {"cell": {"a": 6.732}, "sites": [["Ag", "3c", 0, 0.5, 0.5], ["In", "1a", 0, 0, 0], ["Zr", "1b", 0.5, 0.5, 0.5], ["Te", "4e", 0.2652, 0.2652, 0.2652]], "relaxed_in": "r²SCAN+rVV10", "before_relaxation": {"source": "a calculated one from the Open Quantum Materials Database", "space_group": "P-43m", "cell": {"a": 6.773}, "sites": [["Ag", "3c", 0, 0.5, 0.5], ["In", "1a", 0, 0, 0], ["Zr", "1b", 0.5, 0.5, 0.5], ["Te", "4e", 0.2652, 0.2652, 0.2652]]}}, "values": {"formation_energy_eV_per_atom": -0.32, "energy_above_hull_meV_per_atom": 177, "cohesive_energy_eV_per_atom": 3.45, "band_gap_eV": 1.53, "gap_is_direct": true, "least_direct_gap_eV": 1.53, "density_g_per_cm3": 5.66, "volume_Å3_per_atom": 33.9, "magnetic_order": "none", "formation_energy_with_spin_orbit_eV_per_atom": -0.312, "band_gap_with_spin_orbit_eV": 1.51, "least_direct_gap_with_spin_orbit_eV": 1.52, "dimensions_of_bonding": 3, "is_polar": false, "nearest_neighbours_Å": {"Zr–Te": 2.74, "Ag–Te": 2.86, "In–Te": 3.09}, "neighbours": {"Ag": "4 Te at 2.86 Å and 2 Zr at 3.37 Å [AgTe₄ tetrahedron, angles 103 to 113°]", "In": "4 Te at 3.09 Å [InTe₄ tetrahedron]", "Zr": "4 Te at 2.74 Å and 6 Ag at 3.37 Å [ZrTe₄ tetrahedron]", "Te": "1 Zr at 2.74 Å, 3 Ag at 2.86 Å and 1 In at 3.09 Å"}, "lowest_mixture_of_other_formulas": [{"formula": "AgInTe2", "space_group": "I-42d", "share_of_atoms": 0.444, "formation_energy_eV_per_atom": -0.325, "structure_is_from": "the Materials Project"}, {"formula": "ZrTe2", "space_group": "P-3m1", "share_of_atoms": 0.333, "formation_energy_eV_per_atom": -1.057, "structure_is_from": "the Materials Project"}, {"formula": "Ag", "share_of_atoms": 0.222}], "energy_above_that_mixture_meV_per_atom": 177}, "notes_on_the_results": {"notes": ["In a separate calculation of its elastic constants at 0 K, a strain lowered the structure's energy, so it came out mechanically unstable. These values are for it undistorted.", "Through its 4 Te, Ag shares edges with 2 Zr, and corners with 8 Ag (Ag–Te–Ag 113°) and 4 In. Through its 4 Te, In shares corners with 12 Ag and 4 Zr. Through its 4 Te, Zr shares edges with 6 Ag, and corners with 4 In.", "The formation energy is relative to fcc Ag, fcc In, ω-Zr (lower in r²SCAN+rVV10 than its usual form) and trigonal Te.", "No moments survive from a start with parallel spins.", "The band gap is direct, at X. The valence bands are as high at a point near k = (0.5, 0.19, 0), to within 0.01 eV. Here k is in the reciprocal axes of the conventional cell."], "on_the_method": {"known_error": "On compounds with a large volume per atom in our tests, it missed measured formation enthalpies by 0.06 eV per atom and volumes by 1.7% on average. Its competing phases and elements may have used any of our builds. Put on one zero, their energies agreed within 0.13 meV per atom in nine of ten, but about one magnetic run in fifty ended in another state."}}, "run_times": {"relaxation_and_ground_state": ["The learned potential PET-MAD, first guess at the structure, which DFT may not use (9 atoms): 13 s on 4 vCPUs (AMD EPYC).", "r²SCAN+rVV10 single point, 3 runs (9 atoms): from 8 s (3×3×3 k-mesh) to 12 s (32 k-points, spin-polarised) on 4 vCPUs (AMD EPYC), summing to 31 s.", "r²SCAN+rVV10 relaxation (9 atoms, 32 k-points, 4 steps): 13 s on 4 vCPUs (AMD EPYC).", "r²SCAN+rVV10 single point with band energies, 3 runs (9 atoms, 32 k-points): from 12 s (bands at 13 k-points) to 13 s (bands at 19 k-points) on 4 vCPUs (AMD EPYC), summing to 37 s.", "r²SCAN+rVV10+SOC single point with band energies (9 atoms, 3×3×3 k-mesh, bands at 11 k-points): 12 s on 16 vCPUs (AMD EPYC).", "Together these used 9.5 vCPU-minutes."]}}